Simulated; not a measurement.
{"what": "The passage of one Na atom through monolayer 1H-MoS₂ with one S vacancy in the upper face, at 2% biaxial tension.", "series": ["Metals through monolayer 1H-MoS₂ with one S vacancy in the upper face, at 2% biaxial tension (the metal changes)", "Na through monolayer 1H-MoS₂ with one S vacancy in the upper face, under biaxial tension (the strain changes)"], "method": "Plane-wave PAW DFT in our DFT code, with a smooth cutoff about 450 eV, Gaussian smearing of 0.01 eV, a dipole correction and a search for lower electronic states at each minimum and top. Structures, and every value that names no other method, are from r²SCAN+rVV10 on Γ alone, at its own lattice constant. The values of HSE06+rVV10, rev-vdW-DF2, RPBE are single points at those structures, and not their own minima or saddles. HSE06's rVV10 has our DFT code's own fitted damping. RPBE has no dispersion. Each value under energies includes the change that r²SCAN+rVV10 gave on a Γ-centred 3×3 k-mesh. The periodic cell is neutral, with one guest, and the sheet free-standing, with no substrate, metal film or field. Energies are static, with no zero-point or thermal terms, and with collinear spin and no spin–orbit coupling.", "search": "The learned potential PET-MAD-S 1.6 proposed the structures: it dropped the atom on up to ten spots of each face (or of one, where they're alike) and put it at 16 random places in the sheet, all within 2.5 Å of the defect's middle, and relaxed 14 ways through, of which 3 had their minima relaxed in DFT. The minima and tops given here were then relaxed in r²SCAN+rVV10, with every atom free and the cell fixed, the tops by a climbing elastic band. The atom was also dropped into the widest channel in r²SCAN+rVV10 itself. The path is the lowest over all those hops, which may be joined through copies by symmetry. Hops that looked far lower than the highest weren't climbed. No path was tried on which the atom stays behind in place of one of the sheet's, so a lower route may exist.", "lab_check": "The barriers are unchecked, as we found no measured one for a metal's passage through a known opening. Against related measurements, mostly on supported sheets or bulk crystals, r²SCAN+rVV10 missed two of our marks. Taking a top under the free atom's energy plus 0.3 eV as passable, it gave 4 of 5 reported outcomes (3 of them inferred with DFT's help), but not the only one that was blocked, Au at bilayer silica. For K on graphene it gave a binding 46% (0.46 eV) stronger, and a height just over 7% lower, than those on graphite, against marks of 25% and 7%. It met our marks on 6 bond lengths in graphene's holes (1.2% off on average; 4 are EXAFS fits of N-doped carbon powders) and on adatoms' sites and magnetism (5 of 6 right, but not Co's site).", "known_errors": "The search can miss a lower path or minimum. A second one, with other random starts and twice the effort, moved 5 of 58 random cases' barriers by over 0.1 eV: one down by 0.4 eV (53%), and four up by 8 to 14%. Another learned potential led DFT to a barrier over 0.1 eV lower in 2 of 27 (by 4 to 5%), and to such a deeper minimum in 1 of 28 (by 7% of its binding). Cells about twice as large moved 10 barriers by 0.05 eV on average (1.5% of their mean, but 45% of the smallest), and their binding energies by up to 7%, though the cases that depend most on the k-mesh weren't among them. In 4 cases VASP, on the same structures, differed by up to 0.02 eV in the barrier (at most 8%) and up to 0.13 eV in the binding energy (29% of that one).", "definitions": "A minimum counts if the guest has pulled none of the sheet's atoms from its place and lies within 3.3 Å of the defect's axis, or else only where no other was found. A landing is the lowest such one that an atom dropped from that side relaxed into, which can lie within the sheet, or at which the proposed paths stopped at over 2.1 Å from the middle on that side, if the way from there has the same top. A barrier is the path's top over that landing, so it leaves out the energy to get away again afterwards. The binding energy is the free atom's and the empty sheet's, less that of the deepest minimum that counts, which needn't lie on the path. A height is over the sheet's middle plane, as that lies about the atom. The solid metal is bcc Na.", "empty_sheet": {"cell": "Mo27S53", "unstrained_lattice_constant_A": 3.172, "faces_are_alike": false, "widest_straight_channel_radius_to_the_nuclei_A": 1.81, "cell_moment_muB": {"r²SCAN+rVV10": 0.0, "HSE06+rVV10": 0.0, "rev-vdW-DF2": 0.0, "RPBE": 0.0}, "highest_filled_and_lowest_empty_level_from_the_upper_vacuum_eV": {"r²SCAN+rVV10": [-5.96, -4.96], "HSE06+rVV10": [-6.25, -4.8]}, "about": "This is the lowest form that was found from starts near the plain cut. One whose atoms have hopped to other sites could be lower.", "largest_move_as_the_opening_relaxed_A": 0.09}, "free_atom_moment_muB": {"r²SCAN+rVV10": 1.0, "HSE06+rVV10": 1.0, "rev-vdW-DF2": 1.0, "RPBE": 1.0}, "energies": {"barrier_from_above_eV": {"r²SCAN+rVV10": 6.28, "HSE06+rVV10": 5.84, "rev-vdW-DF2": 6.18, "RPBE": 6.38}, "barrier_from_below_eV": {"r²SCAN+rVV10": 6.08, "HSE06+rVV10": 5.65, "rev-vdW-DF2": 5.92, "RPBE": 6.09}, "binding_energy_eV": {"r²SCAN+rVV10": 2.65, "HSE06+rVV10": 2.77, "rev-vdW-DF2": 2.28, "RPBE": 2.06}, "top_over_the_free_atom_eV": {"r²SCAN+rVV10": 3.63, "HSE06+rVV10": 3.06, "rev-vdW-DF2": 3.9, "RPBE": 4.32}, "deepest_minimum_over_the_solid_metal_eV": {"r²SCAN+rVV10": -1.52}, "top_over_the_solid_metal_eV": {"r²SCAN+rVV10": 4.76}, "deepest_minimum_over_an_adatom_on_the_perfect_sheet_eV": {"r²SCAN+rVV10": -0.83, "HSE06+rVV10": -0.94, "rev-vdW-DF2": -0.79, "RPBE": -0.88}, "top_over_an_adatom_on_the_perfect_sheet_eV": {"r²SCAN+rVV10": 5.46, "HSE06+rVV10": 4.9, "rev-vdW-DF2": 5.4, "RPBE": 5.51}}, "agreement": {"barrier_from_above": "The 4 functionals span 0.54 eV (9% of r²SCAN+rVV10's value), and agree on the sign.", "binding_energy": "The 4 functionals span 0.71 eV (27% of r²SCAN+rVV10's value), and agree on the sign.", "top_over_the_free_atom": "The 4 functionals span 1.26 eV (35% of r²SCAN+rVV10's value), and agree on the sign."}, "rates": {"about": "log₁₀ of the passages a second of an atom at the upper landing, by Arrhenius's law with an assumed, and not calculated, attempt frequency of 10¹³ per second. It leaves out getting away on the far side, and the atom's leaving by easier ways.", "at_100_C": {"r²SCAN+rVV10": -71.8, "HSE06+rVV10": -65.9, "rev-vdW-DF2": -70.5, "RPBE": -73.2, "spread_in_decades": 7.3}, "at_400_C": {"r²SCAN+rVV10": -34.0, "HSE06+rVV10": -30.7, "rev-vdW-DF2": -33.3, "RPBE": -34.8, "spread_in_decades": 4.0}}, "landing_from_above": {"height_A": 2.74, "nearest_neighbours_A": {"S": [3.13, 3.13], "Mo": [3.29, 3.29, 3.43]}, "guest_hirshfeld_moment_muB": 0.01, "guest_bader_charge_e": 0.89, "largest_move_of_a_sheet_atom_A": 0.09, "cell_moment_muB": {"r²SCAN+rVV10": 1.0, "HSE06+rVV10": 1.0, "rev-vdW-DF2": 1.0, "RPBE": 1.0}, "highest_filled_and_lowest_empty_level_from_the_upper_vacuum_eV": {"r²SCAN+rVV10": [-5.07, -4.48], "HSE06+rVV10": [-5.53, -4.31]}}, "landing_from_below": {"height_A": -3.52, "nearest_neighbours_A": {"S": [2.74, 2.76, 2.78]}, "guest_hirshfeld_moment_muB": 0.0, "guest_bader_charge_e": 0.91, "largest_move_of_a_sheet_atom_A": 0.09, "cell_moment_muB": {"r²SCAN+rVV10": 1.0, "HSE06+rVV10": 1.0, "rev-vdW-DF2": 1.0, "RPBE": 1.0}, "highest_filled_and_lowest_empty_level_from_the_upper_vacuum_eV": {"r²SCAN+rVV10": [-5.47, -4.83], "HSE06+rVV10": [-5.99, -4.71]}}, "top_of_the_path": {"height_A": -0.67, "nearest_neighbours_A": {"S": [2.36, 2.7, 2.72], "Mo": [2.49, 2.92, 2.93]}, "guest_hirshfeld_moment_muB": 0.0, "guest_bader_charge_e": 0.78, "sheet_bonds_opened": ["Mo–S from 2.38 to 4.81 Å"], "sheet_bonds_made": ["Mo–S from 4.10 to 2.49 Å", "Mo–S from 4.06 to 2.51 Å"], "largest_move_of_a_sheet_atom_A": 1.65, "cell_moment_muB": {"r²SCAN+rVV10": 1.0, "HSE06+rVV10": 1.0, "rev-vdW-DF2": 1.0, "RPBE": 1.0}, "highest_filled_and_lowest_empty_level_from_the_upper_vacuum_eV": {"r²SCAN+rVV10": [-5.71, -5.23], "HSE06+rVV10": [-6.01, -5.07]}, "energy_of_bending_the_sheet_alone_eV": 5.0}, "path": {"about": "From above to below, in r²SCAN+rVV10, without the finer mesh. Energies count from the landing from above, and the images' include the smearing's entropy.", "steps": [{"minimum_eV": 0.0, "height_A": 2.74, "nearest_neighbours_A": {"S": [3.13, 3.13], "Mo": [3.29, 3.29, 3.43]}}, {"hop": "climbed", "top_eV": 6.23, "images_height_A": [2.74, 1.97, 1.92, 0.66, -0.67, -2.23, -3.33, -3.41, -3.52], "images_eV": [0.0, 2.05, 3.44, 5.23, 6.23, 5.01, 3.26, 1.1, 0.21], "images_cell_moment_muB": [1.0, 1.0, 1.0, 1.0, 1.0, 1.0, 1.0, 1.0, 1.0]}, {"minimum_eV": 0.21, "height_A": -3.52, "nearest_neighbours_A": {"S": [2.74, 2.76, 2.78]}}], "crosses_this_far_from_the_axis_A": 0.9, "higher_paths_tops_eV": [7.22, 7.87]}, "structures": {"about": "Cartesian positions in Å, from r²SCAN+rVV10, of the guest and of 24 of the sheet's atoms about its way.", "cell": [[14.561, 8.407, 0.0], [-14.561, 8.407, 0.0], [0.0, 0.0, 17.0]], "empty": ["Mo 3.20 -1.85 -0.03", "Mo 1.58 0.91 -0.06", "S 3.15 0.00 1.51", "S 3.22 0.02 -1.57", "Mo 4.84 0.94 0.00", "Mo -1.58 0.91 -0.06", "S 0.00 0.00 -1.59", "S -1.57 2.73 1.51", "S -1.63 2.78 -1.57", "Mo 0.00 3.70 -0.03", "S 1.57 2.73 1.51", "S 1.63 2.78 -1.57", "Mo 3.23 3.72 0.00", "S 4.84 2.80 1.55", "S 4.86 2.80 -1.52", "Mo -3.20 -1.85 -0.03", "S -1.58 -2.73 1.51", "S -1.59 -2.80 -1.57", "Mo 1.61 -4.66 0.00", "Mo 0.00 -1.82 -0.06", "S 1.58 -2.73 1.51", "S 1.59 -2.80 -1.57", "S -3.15 0.00 1.51", "S -3.22 0.02 -1.57"], "landing_from_above": ["Na 0.24 -0.14 2.66", "Mo 3.22 -1.86 -0.02", "Mo 1.60 0.98 -0.12", "S 3.14 0.01 1.49", "S 3.26 -0.01 -1.58", "Mo 4.84 0.94 0.00", "Mo -1.57 0.90 -0.06", "S 0.01 -0.01 -1.61", "S -1.55 2.73 1.51", "S -1.63 2.79 -1.57", "Mo 0.00 3.72 -0.03", "S 1.58 2.75 1.50", "S 1.63 2.84 -1.60", "Mo 3.23 3.74 -0.01", "S 4.84 2.80 1.54", "S 4.86 2.81 -1.53", "Mo -3.22 -1.86 -0.03", "S -1.60 -2.74 1.50", "S -1.64 -2.83 -1.60", "Mo 1.61 -4.66 0.00", "Mo -0.04 -1.87 -0.12", "S 1.56 -2.73 1.49", "S 1.63 -2.82 -1.58", "S -3.14 -0.02 1.51", "S -3.23 0.02 -1.57"], "landing_from_below": ["Na 1.61 0.91 -3.58", "Mo 3.22 -1.87 -0.02", "Mo 1.61 0.98 -0.10", "S 3.16 0.01 1.49", "S 3.27 -0.02 -1.57", "Mo 4.85 0.94 -0.01", "Mo -1.60 0.92 -0.06", "S -0.01 -0.01 -1.56", "S -1.57 2.74 1.51", "S -1.63 2.80 -1.57", "Mo -0.01 3.73 -0.03", "S 1.58 2.77 1.50", "S 1.63 2.85 -1.59", "Mo 3.24 3.74 -0.01", "S 4.84 2.80 1.53", "S 4.86 2.81 -1.53", "Mo -3.22 -1.86 -0.02", "S -1.60 -2.75 1.51", "S -1.64 -2.84 -1.59", "Mo 1.61 -4.67 -0.01", "Mo -0.04 -1.89 -0.10", "S 1.57 -2.75 1.50", "S 1.63 -2.82 -1.58", "S -3.15 -0.01 1.52", "S -3.24 0.01 -1.57"], "top_of_the_path": ["Na 1.00 0.56 -0.77", "Mo 3.29 -1.88 -0.01", "Mo 3.00 1.73 0.12", "S 3.46 -0.09 1.62", "S 3.54 -0.03 -1.51", "Mo 5.24 0.68 0.10", "Mo -1.89 0.74 -0.37", "S -0.70 -0.39 -2.10", "S -1.54 2.51 1.34", "S -1.59 2.79 -1.65", "Mo 0.01 3.79 -0.02", "S 1.64 3.03 1.61", "S 1.75 3.06 -1.51", "Mo 3.21 4.20 0.09", "S 4.74 2.74 1.59", "S 4.76 2.74 -1.37", "Mo -3.39 -1.96 -0.12", "S -1.72 -2.76 1.40", "S -1.90 -3.04 -1.73", "Mo 1.57 -4.58 -0.05", "Mo -0.32 -2.01 -0.36", "S 1.41 -2.60 1.34", "S 1.63 -2.75 -1.65", "S -3.25 -0.10 1.39", "S -3.59 -0.11 -1.73"]}, "run_times": ["relaxation with r²SCAN+rVV10 in our DFT code (3 atoms): 6 s on 8 vCPUs (AMD EPYC).", "starting structures, relaxed by the learned potential PET-MAD-S 1.6 (80 atoms): 47 s on 4 vCPUs (AMD EPYC).", "r²SCAN+rVV10 relaxations in our DFT code, with searches for lower electronic states, 22 runs (80 to 81 atoms): 99 to 1,734 s each on 16 vCPUs (AMD EPYC, Intel Xeon).", "a search for resting places and paths, by the learned potential PET-MAD-S 1.6 (81 atoms): 1,217 s on 8 vCPUs (AMD EPYC).", "r²SCAN+rVV10 climbing elastic band in our DFT code, with a search for lower electronic states at its top, 3 runs (81 atoms): 1,180 to 1,514 s each on 16 vCPUs (AMD EPYC, Intel Xeon).", "single points in our DFT code, with searches for lower electronic states, by r²SCAN+rVV10, rev-vdW-DF2, RPBE, 5 runs (1 to 81 atoms): 30 to 1,122 s each on 16 vCPUs (AMD EPYC, Intel Xeon).", "HSE06+rVV10 single point in our DFT code, started from r²SCAN+rVV10's, with searches for lower electronic states, 3 runs (81 atoms): 40 to 54 s each on one H100.", "single points in our DFT code, with searches for lower electronic states, by r²SCAN+rVV10 (80 atoms): 370 s on 16 vCPUs (Intel Xeon).", "HSE06+rVV10 single point in our DFT code, started from r²SCAN+rVV10's, with searches for lower electronic states, 2 runs (1 to 80 atoms): 17 to 61 s each on one H200.", "r²SCAN+rVV10 relaxation of the solid metal in our DFT code (1 atoms): 9 s on 8 vCPUs (AMD EPYC)."]}